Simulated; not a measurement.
{"formula": "NaGaH4", "space_group": "Cmcm", "property": "lattice thermal conductivity", "of": {"temperature_K": 600}, "method": {"name": "the phonons' Boltzmann equation with three-phonon, four-phonon and isotope scattering, and wave-like tunnelling between branches, on forces from r²SCAN", "program": "The DFT code, phono3py 4.13 and FourPhonon 1.3, with our own scripts for the force constants", "known_error": "In our tests near 300 K, some in PBEsol, crystals that were too anharmonic for this method or had imaginary modes came out at 0.3 to 4 times the measured value."}, "notes": ["Wavevectors q are in the reciprocal axes of the conventional cell.", "The remaining notes are on the crystal's structure and ground state.", "The gap in r²SCAN is typically 20 to 30% too narrow, by our tests."], "caution": "Some of these results are doubtful; see the notes after them.", "values": {"conductivity_W_per_m_K": null}, "structure": {"cell": {"a": 6.988, "b": 6.335, "c": 7.046}, "sites": [["Na", "4c", 0, 0.1545, 0.25], ["Ga", "4c", 0, 0.6572, 0.25], ["H", "8f", 0, 0.1924, 0.5709], ["H", "8g", 0.183, 0.51, 0.25]], "relaxed_in": "r²SCAN", "starting_structure": "a measured one from the Crystallography Open Database"}, "ground_state": {"method": "r²SCAN", "program": "dft", "energy_above_hull_meV_per_atom": 0, "magnetic_order": "none"}, "notes_on_the_results": {"notes": ["The conductivity isn't settled, since in displacements as large as thermal motion's at 600 K the cubic forces are 33.9% of the harmonic ones, and we trust force constants of the lattice at rest only up to 30%. The fitted force constants give no imaginary phonon.", "Its phonons' widths are on average 45.2% of their frequencies, counting none as over 100%, where we trust this perturbation theory only up to 8%. Without four-phonon scattering, whose calculated rates are unsure once they are so high, the mean width would be 8.3%. The solution itself came to 1.75 W/(m K), as a mean over directions. That and the figures below may be far off, and count as no values. In our tests, crystals that were too anharmonic mostly came out at 0.4 to 0.9 times their measured conductivities, but CuI at 4 times. The force constants were fitted to the forces in 118 randomly displaced supercells, with Born charges found by perturbation theory with r²SCAN.", "By direction, the solution came to 1.73 W/(m K) along a, 1.92 along b and 1.61 along c.", "The heat capacity is 2.39 MJ/(m³ K). In displacements as large as classical thermal motion's, the cubic forces are 34% of the harmonic ones. The strongest bonds set that figure, which says little of a loosely held atom. Over all the modes, most of which carry little heat, the phonons' widths are on average 45.2% of their frequencies, and would be 8.3% without four-phonon scattering. Four-phonon collisions make 47% of the scattering of those that carry the heat.", "Half of the heat is carried by phonons below 44 cm⁻¹, and nine tenths below 90, in a spectrum that reaches 1922 and whose widest gap runs from 909 to 1805. Half is carried by free paths of over 2.7 nm, in modes that hold 1.5% of the heat capacity. Half is carried by phonons that are faster than 2.0 km/s, and half by those that live longer than 1.2 ps. These medians follow whichever modes still carry the heat, so more scattering can raise them.", "By frequency, in steps of 20 cm⁻¹ from zero, the shares of the heat are 18, 25, 26, 16, 7, 1, 1 and 1%, with 4% above 160. By branch, counted from the lowest at each wavevector, the first 6 carry 25, 24, 19, 13, 7 and 4%, and the other 30 together 8%.", "These are the 8 modes with the largest shares of the heat on this mesh of 686 wavevectors, each with its number of equivalent wavevectors, its frequency, speed and lifetime, and their joint share: branch 2 at q = (0, 1/7, 0), ×2, 16 cm⁻¹, 2.1 km/s, 19 ps, 3.0%; branch 2 at q = (0, 0, 1/7), ×2, 14 cm⁻¹, 2.1 km/s, 22 ps, 3.0%; branch 1 at q = (0, 1/7, 0), ×2, 15 cm⁻¹, 2.0 km/s, 17 ps, 2.4%; branch 3 at q = (1/7, 1/7, 1/7), ×8, 43 cm⁻¹, 3.3 km/s, 2.1 ps, 2.4%; branch 2 at q = (1/7, 0, 0), ×2, 14 cm⁻¹, 2.0 km/s, 18 ps, 2.2%; branch 4 at q = (0, 1/7, 1/7), ×4, 39 cm⁻¹, 3.6 km/s, 2.7 ps, 2.0%; branch 1 at q = (1/7, 1/7, 0), ×4, 18 cm⁻¹, 2.0 km/s, 8.4 ps, 1.8%; branch 3 at q = (0, 0, 1/7), ×2, 29 cm⁻¹, 4.1 km/s, 3.6 ps, 1.8%. The modes nearest Γ also stand for the longer waves that the mesh misses, so their shares, and those of the lowest frequencies, depend on the mesh. The four-phonon rates are sampled at random, so the lifetime and share of a mode that is scattered mostly that way can be far off.", "It would be 34% higher without four-phonon scattering, the same with one isotope of each element, and the same by relaxation times. Tunnelling between modes gives 75% of it, or 1.3 W/(m K), which is left out of the shares of the heat above. Our own correction for the longest sound waves, which phono3py's mesh samples poorly, gives 3% of the conductivity. In grains of 100 nm, whose walls scatter every phonon, it is 1.72 W/(m K), or 98% as much. Of the heat in those grains, tunnelling aside, half is carried below 49 cm⁻¹ and nine tenths below 93, and the lowest three branches carry 66%. With the bulk crystal's tunnelling, the conductivity within such a grain is 1.70 W/(m K) along a, 1.88 along b and 1.57 along c. Tunnelling isn't calculated again for the mean values without four-phonon scattering, with one isotope of each element and in grains, but is held at 1.3 W/(m K).", "By the fitted force constants, the lowest optical mode at Γ is 36 cm⁻¹, moving the atoms mostly along a, with 71% of its kinetic energy on Ga and 25% on Na; and the lowest mode of the waves that double the cell, at q = (0, 0, 1/2), is 26 cm⁻¹, moving the atoms mostly along a, with 72% of its kinetic energy on Ga and 24% on Na. Under 40 cm⁻¹ the fit can be off by tens of cm⁻¹, and can hide a weak instability.", "At 600 K its phonons are strongly damped. Heat then also shifts their frequencies, which is left out, and can change the value by a third or more. The widths and the four-phonon share may be too high, and the conductivity too low, since the crystal has stiff bonds, with phonons up to 1922 cm⁻¹, and where such bonds swing, as in a molecular ion, this method can overstate four-phonon scattering. Hydrogen's zero-point motion is large, and its effect on the force constants is left out. In our test, r²SCAN gave LiH 1.5 times its measured conductivity, and NaH 3 times a pressed pellet's.", "A separate calculation of its harmonic spectrum, by frozen waves, found no imaginary mode at its own wavevectors."]}, "run_times": {"this_property": ["Drawing of randomly displaced supercells: 2 s on 4 vCPUs (Intel Xeon).", "r²SCAN single point, 84 runs: from 6 s (48 atoms, 12 k-points) to 19 s (60 atoms, 3×3×3 k-mesh) on 16 vCPUs (AMD EPYC), summing to 13 min.", "r²SCAN single point, 38 runs: from 8 s (36 atoms, 12 k-points) to 17 s (36 atoms, 16 k-points) on 4 vCPUs (AMD EPYC), summing to 7.5 min.", "r²SCAN DFPT permittivity and Born charges with their ground state (12 atoms, 72 k-points, further k-points of its own for the field's response): 6 s on 16 vCPUs (AMD EPYC).", "phono3py and FourPhonon, phonon Boltzmann transport with three-phonon scattering and randomly sampled four-phonon processes, after a fit of force constants to given forces (12 atoms, 686 three-phonon q-points): 3.2 min on 16 vCPUs (Intel Xeon).", "Together these used 4.7 vCPU-hours."]}}